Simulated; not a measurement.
{"formula": "Fr2RbGdF6", "space_group": "Fm-3m", "property": "electric field gradients and quadrupole couplings", "method": {"name": "r²SCAN", "program": "dft", "known_error": "In our tests on 74 crystals, none a known magnet or with a U, 83 quadrupole couplings lay typically 10% from the measured ones, but small ones can be far off, and in four salts with nearly degenerate d orbitals Fe's Mössbauer splittings were mostly 1.6 to 3 times too large."}, "notes": ["The gradients are for atoms at rest. Vzz is the tensor's principal value of largest size.", "Spin–orbit coupling is left out, which can move the gradients at and beside Gd. In our tests it moved some heavy elements' by next to nothing, and Bi's in Bi₂Se₃ by over half.", "The gradients are those of the magnetic state, whose order, uneven filling of the orbitals or slight distortion can give a site a gradient or an asymmetry that the structure's symmetry forbids. Where it makes a site's atoms differ, the largest is given.", "The remaining notes are on the crystal's structure and ground state.", "Nearly all the compounds of Fr from which the hull is built are copies of like elements' compounds, so a missing competing phase is likelier than usual.", "The gap of a halide in r²SCAN is typically 25 to 35% too narrow, by our tests.", "With spin–orbit coupling a gap in r²SCAN is usually too narrow, so it needn't be nearer the real one than the gap without.", "r²SCAN can choose the wrong magnetic order, or give one to a crystal that really has none."], "caution": "The crystal's structure or ground state is in some doubt; see the notes after the results.", "values": {"sites": {"Fr": {"Vzz_1e21_V_per_m2": 0.0}, "Rb": {"Vzz_1e21_V_per_m2": 0.0}, "Gd": {"Vzz_1e21_V_per_m2": 0.0}, "F": {"Vzz_1e21_V_per_m2": -0.41, "asymmetry": 0.0, "Vzz_axis": "along ⟨100⟩ (towards a neighbouring Gd)"}}}, "structure": {"cell": {"a": 9.783}, "sites": [["Fr", "8c", 0.25, 0.25, 0.25], ["Rb", "4a", 0, 0, 0], ["Gd", "4b", 0.5, 0.5, 0.5], ["F", "24e", 0.2739, 0, 0]], "relaxed_in": "r²SCAN", "starting_structure": "a guess, made by putting other elements into another crystal's structure, with its cell estimated from like compounds, by learned potentials and a fit to DFT's volumes"}, "ground_state": {"method": "r²SCAN", "program": "dft", "energy_above_hull_meV_per_atom": 0, "magnetic_order": "ferromagnetic", "kind_of_order_is_decided_in_this_method": false}, "notes_on_the_results": {"notes": ["Among the atoms of F, Vzz lies along 3 different directions.", "By Löwdin's projections, F's p orbital along the axis of Vzz holds 1.89 electrons, and the two across it 1.92 each on average. These counts move charge from anions to cations, so they compare only between sites with like neighbours, and to about 0.03 electron. In our tests an imbalance of under 0.2 electron followed the gradient poorly.", "The remaining notes are on the crystal's structure and ground state.", "The magnetic order is undecided, since the lowest states are too close to rank with confidence.", "The gap depends on the order: in r²SCAN and on the same k-points, another state, with opposed spins and no net moment, has a gap that is 0.07 eV wider."]}, "run_times": {"this_property": ["r²SCAN single point with electric field gradients (10 atoms, 6×6×6 k-mesh, spin-polarised): 38 s on 4 vCPUs (Intel Xeon).", "r²SCAN single point (10 atoms, 6×6×6 k-mesh, spin-polarised): 37 s on 4 vCPUs (Intel Xeon).", "Together these used 5.0 vCPU-minutes."]}}